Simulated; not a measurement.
{"formula": "YPdSn", "space_group": "P-62m", "property": "surface energy and work function", "of": {"face": "(1 0 -1 0)", "terminations": ["Sn, with Pd at 0.49 Å beneath it as cut", "YPdSn, with Sn at 1.67 Å beneath it as cut"]}, "method": {"name": "r²SCAN on a slab", "program": "dft", "known_error": "In our r²SCAN tests, work functions were 0.2 eV too low on average and up to 0.7 (37 faces of 16 crystals), and five elements' mean surface energies within 21% of measurement; compounds' are untested."}, "notes": ["The surface stress is rough: in our test on one face of a metal, it went from 0.8 to 1.9 N/m with the mesh and the thickness.", "The slab's two sides differ, so its energy and stress are their means, and any pair of numbers is in the order of the terminations.", "The slab is bare and stoichiometric. A learned potential (PET-OMat) chose its cut and starting positions, from which r²SCAN relaxed it, with its middle held. A reconstruction may have been missed, and no other thickness was tried.", "The values leave out spin–orbit coupling."], "caution": "The crystal's structure or ground state is in some doubt; see the notes after the results.", "structure": {"cell": {"a": 7.493, "c": 4.02}, "sites": [["Y", "3f", 0.4072, 0, 0], ["Pd", "1a", 0, 0, 0], ["Pd", "2d", "1/3", "2/3", 0.5], ["Sn", "3g", 0.7427, 0, 0.5]], "relaxed_in": "r²SCAN", "starting_structure": "a calculated one from the Materials Cloud three-dimensional crystals database, as copied in the data set Massive Atomic Diversity", "slab": {"atoms": 18, "thickness_A": 13.0, "surface_cell": {"a": 4.02, "b": 7.49, "gamma": 90.0}}}, "values": {"mean_surface_energy_J_per_m2": 1.26, "work_function_eV": [4.6, 3.9], "mean_tensile_surface_stress_averaged_over_directions_N_per_m": 1.3, "outer_atoms_move_out_from_slab_middle_A": [{"Sn": 0.07}, {"Pd": -0.22, "Y": -0.16, "Sn": 0.2}]}, "ground_state": {"method": "r²SCAN", "program": "dft", "energy_above_hull_meV_per_atom": 5, "magnetic_order": "none"}, "notes_on_the_results": {"notes": ["The cut breaks 13.3 Y–Sn (3.34 Å), 10.0 Pd–Sn (2.78 to 2.83 Å), 10.0 Y–Pd (3.03 to 3.05 Å) and 6.6 Sn–Sn (3.34 Å) bonds per nm², for the two new faces together.", "Another cut of this face gives 1.27 J/m².", "The remaining notes are on the crystal's structure and ground state.", "The crystal lies 5 meV per atom above another structure of this formula, one from the Materials Project in space group Pnma."]}, "run_times": {"this_property": ["The learned potential PET-OMat, first guess at the structure, which DFT may not use (9 atoms): 9 s on 4 vCPUs (AMD EPYC).", "The learned potential PET-OMat, screening and relaxations of candidate slabs, 3 runs (at most 112 atoms): from 21 s (1 face) to 2.8 min (11 faces) on 16 vCPUs (AMD EPYC), summing to 4.0 min.", "r²SCAN relaxation in a fixed cell, 4 runs (cell with vacuum, 5 steps): from 30 s (27 atoms, 25 k-points) to 80 s (36 atoms, 25 k-points) on 16 vCPUs (AMD EPYC), summing to 3.4 min.", "r²SCAN single point, 5 runs: from 29 s (27 atoms, 64 k-points, cell with vacuum) to 74 s (36 atoms, 56 k-points, cell with vacuum) on 16 vCPUs (AMD EPYC), summing to 4.7 min.", "r²SCAN single point, 3 runs (9 atoms): from 42 s (1,088 k-points) to 2.3 min (1,176 k-points) on 4 vCPUs (AMD EPYC), summing to 5.1 min.", "Together these used 3.6 vCPU-hours.", "These runs were for 4 cuts of its faces together."]}}